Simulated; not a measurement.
{"formula": "Ca2MgAl2Si3O12", "space_group": "P1", "property": "orbital make-up of the electronic states", "method": {"name": "r²SCAN, with Löwdin's projections of the states", "program": "our DFT code", "known_error": "In our tests on 61 crystals, our DFT code and VASP agreed within 0.05 eV on a centre and 1 point on a share nine times in ten, but another choice of orbitals often changes a share by 10 to 60% of itself, and typically moves a centre by 0.1 eV, or by 0.3 for an early metal's d and 0.7 for a metal's p."}, "notes": ["Our DFT code projects the states on free atoms' orbitals, made orthogonal by Löwdin's method, and our own script averages over energy, so counts and shares are approximate.", "A shell's centre is the mean energy of the middle 80% of its filled states, over all its element's atoms, and its marks are the means around their 10% and 90% points. Its count includes its share of the bonds, so a formally empty shell has one too.", "What a shell has below the lowest energy that is counted, as in the 2s bands of N, O and F, is left out, so its count can be short.", "Energies are from the valence-band top, and states are counted down to −12 eV. A shell may have gaps between its marks, so its centre is a mean and needn't be a level. Weight in a distant band can pull a mark far out, and the centre too.", "The shares of the highest filled and the lowest empty state are means over any states that are degenerate with them. Those within 0.3 eV can differ, since a flatter band nearby can outweigh that state.", "The empty d shell of Ca is projected on for the shares, and not for the counts.", "The d shell of Ca is wide enough to take in part of the neighbours' states, so its weight in the filled states can be too high.", "The remaining notes are on the crystal's structure and ground state.", "The gap in r²SCAN is typically 20 to 30% too narrow, by our tests."], "caution": "Some of these results are doubtful; see the notes after them.", "structure": {"cell": {"a": 5.287, "b": 6.507, "c": 6.523, "alpha": 84.25, "beta": 78.28, "gamma": 77.63}, "sites": [["Ca", "1a", 0, 0, 0], ["Ca", "1a", 0.4962, 0.3882, 0.6091], ["Mg", "1a", 0.9878, 0.6062, 0.4006], ["Al", "1a", 0.4906, 0.7883, 0.2228], ["Al", "1a", 0.5245, 0.8859, 0.6958], ["Si", "1a", 0.0259, 0.0805, 0.5061], ["Si", "1a", 0.4719, 0.3141, 0.1176], ["Si", "1a", 0.966, 0.505, 0.9318], ["O", "1a", 0.0525, 0.5889, 0.6972], ["O", "1a", 0.1278, 0.8957, 0.338], ["O", "1a", 0.2364, 0.3334, 0.98], ["O", "1a", 0.2495, 0.0851, 0.6456], ["O", "1a", 0.3882, 0.4986, 0.2795], ["O", "1a", 0.4202, 0.8016, 0.954], ["O", "1a", 0.5587, 0.0734, 0.1989], ["O", "1a", 0.5956, 0.7224, 0.4879], ["O", "1a", 0.7389, 0.3598, 0.9456], ["O", "1a", 0.7718, 0.0322, 0.6831], ["O", "1a", 0.8635, 0.676, 0.1088], ["O", "1a", 0.9261, 0.3086, 0.4015]], "relaxed_in": "r²SCAN", "starting_structure": "a calculated one from the Alexandria database"}, "values": {"filled_shells": {"Al 3p": {"electrons_per_atom": 0.7, "centre_eV": -3.54, "lower_mark_eV": -5.6, "upper_mark_eV": -1.3}, "Si 3p": {"electrons_per_atom": 0.9, "centre_eV": -4.47, "lower_mark_eV": -6.7, "upper_mark_eV": -1.9}, "O 2p": {"electrons_per_atom": 5.2, "centre_eV": -2.48, "lower_mark_eV": -5.6, "upper_mark_eV": -0.5}}, "shares_within_0.3_eV_of_the_valence_band_top_percent": {"O 2p": 95, "Ca 3d": 2, "Al 3p": 1, "the rest": 2}, "shares_within_0.3_eV_of_the_conduction_band_bottom_percent": {"Ca 3d": 9, "O 2p": 4, "Al 3p": 1, "Si 3p": 1, "the rest": 85}, "shares_of_the_highest_filled_state_percent": {"O 2p": 96, "Ca 3d": 1, "Al 3p": 1, "the rest": 2}, "shares_of_the_lowest_empty_state_percent": {"Ca 3d": 8, "O 2p": 2, "Al 3p": 1, "the rest": 89}}, "ground_state": {"method": "r²SCAN", "program": "our DFT code", "energy_above_hull_meV_per_atom": 15, "magnetic_order": "none"}, "notes_on_the_results": {"notes": ["The rest of the states lies in shells that aren't named, such as most elements' outer s, or in no orbital, as between the atoms. At the conduction-band bottom it is so large that the named shells are a poor description. Most metals' empty p shells aren't projected on, so their neighbours' counts and shares take in part of that weight.", "The remaining notes are on the crystal's structure and ground state.", "Another structure of this formula, one from the Materials Project in space group P-1, lies 10 meV per atom below the crystal."]}, "run_times": {"this_property": ["Our DFT code, r²SCAN single point with density of states, 2 runs (20 atoms, 80 k-points, 891-point k-mesh for the density of states): 77 to 82 s each on 16 vCPUs (AMD EPYC).", "Of these, the runs added for the analysis of the shells (methods run: r²SCAN) used 21 vCPU-minutes.", "Of these, the runs added for the analysis of the band edges (methods run: r²SCAN) used 22 vCPU-minutes.", "A calculation may also rest on runs that weren't added for it."]}}